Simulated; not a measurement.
{"property": "adsorption energy", "adsorbate": "BCl3", "adsorbate_name": "boron trichloride", "adsorbate_formula": "BCl3", "surface": "bare TiN(100)", "series": ["Adsorption of chlorinating gases on bare TiN(100), changing the gas", "Adsorption of compounds of B on bare TiN(100), changing the ligands", "Adsorption of the compounds MCl3 on bare TiN(100), changing the central atom M", "Adsorption of BCl3 on the bare (100) faces of cubic nitrides and carbides, changing the compound", "Adsorption of BCl3 on the metals, nitrides and oxides that meet in selective deposition, changing the surface"], "definition": "The energy of the slab with one adsorbate, less those of the relaxed clean slab and the free adsorbate, so that a negative one means binding. It has no zero-point, thermal or spin–orbit term.", "method": "Plane-wave PAW DFT, with a dipole correction and Gaussian smearing of 0.2 eV, extrapolated to none. r²SCAN+rVV10 relaxed the slabs at a cutoff of 570 eV with a shifted 2×2 mesh, and their energies are single points with a Γ-centred 3×3 mesh. rev-vdW-DF2 and vdW-DF2 each relaxed the lowest structure and its references again, with no search of its own (so a looser form may be lower in it) and with the slab scaled to its own lattice, at 510 eV (570 for vdW-DF2). The free adsorbate is in a box, at Γ with 0.01 eV of smearing. The DFT code's cutoffs are the middle of a smooth edge, and its single points have its search for lower electronic states. The slab's runs have no spin.", "slab": "The slab was cut from the bulk crystal, with 4 atomic layers. The lowest 2 are held at the bulk's places. Its cell has 52 Ti and 52 N, and one adsorbate on one side, which is 0.86 per nm².", "search": "The learned potential PET-MAD with D3 and another learned potential proposed poses from 208 starts and 48 further moves. DFT took a few steps in 5 trials, and went on to relax 1. The search was for the whole molecule, and didn't look for its reactions, whose products may lie much lower. Starts were put in contact, so a barrier may lie between the gas and a structure here.", "known_errors": "Against 5 measured energies of small molecules on RuO₂, IrO₂ and TiN, r²SCAN+rVV10 failed our check. It missed them by 0.47 eV on average (41% of their mean), mostly binding too strongly. The other methods' errors in the energies were 31% in rev-vdW-DF2, 17% in vdW-DF2 and 36% in RPBE. None of those adsorbates had B or Cl. Against the RPA on its own structures, on Cu, Ru, Mo and TiN, r²SCAN+rVV10 bound molecules more strongly by 0.42 eV on average (44%, in 38 cases), and atoms and radicals by 0.45 eV (12%, in 17). rev-vdW-DF2 did so by 21% and 13%. In 70 random cases, two searches that were at least as thorough as this one differed by over 0.05 eV in five (by up to 1.2 eV, or about 50%), and in a sixth only one of them found a minimum with the molecule whole. So a lower structure is missed in a few per cent or more. In 25 cases, 1.3 to 2 times the area moved the energy by 0.02 eV on average (1%), and 0.19 at most. On ten metallic faces two more held layers moved CO's and O's energies by 0.06 eV on average (2%), and by 0.13 at most. ", "adsorption_energy_eV": {"r²SCAN+rVV10": -2.43, "rev-vdW-DF2": -2.14, "vdW-DF2": -1.74}, "agreement": "The 3 functionals agree on the sign. They span 0.69 eV, or 28% of r²SCAN+rVV10's value.", "log10_of_the_desorption_rate_per_s": {"about": "Only an estimate, which takes the binding energy for the barrier. Its prefactor of 1e16 per second is assumed, and could be off by two or three powers of ten. Each 0.1 eV of error in the energy is about another, and r²SCAN+rVV10 mostly binds too strongly, so the true rate is probably higher, and may lie outside the range. A reaction may come first.", "150 °C": {"r²SCAN+rVV10": -13, "range_over_the_functionals": [-13, -5]}, "300 °C": {"r²SCAN+rVV10": -5, "range_over_the_functionals": [-5, 1]}}, "in_r²SCAN+rVV10": {"geometry": {"about": "A bond here is a distance within 0.4 Å of the sum of two covalent radii, or 0.3 Å with H.", "binding": "3 of its Cl are each bonded to 1 Ti of the surface; its B is bonded to 1 N of the surface.", "bonds_to_the_surface": {"adsorbate Cl (which had bonds to 1 B) to surface Ti (which had 5 N among its neighbours)": {"ang": [2.49, 2.73, 2.73], "bond_index_ICOBI": [0.32, 0.21, 0.21]}, "adsorbate B (which had bonds to 3 Cl) to surface N (which had bonds to 5 Ti)": {"ang": [1.47], "bond_index_ICOBI": [1.11]}}, "height_of_its_lowest_B_over_the_outermost_N_and_Ti_ang": 1.78, "its_most_changed_bonds_free_and_adsorbed_ang": {"B–Cl": [[1.739, 1.985], [1.739, 1.908], [1.739, 1.908]]}, "angles_free_and_adsorbed_deg": {"at its bonded B": [[120.0, 120.0, 120.0], [101.1, 101.2, 111.8]]}, "largest_move_in_the_slab_but_for_H_ang": {"N": 0.25}, "shortest_distance_to_its_periodic_images_ang": 7.69}, "parts_of_the_energy_eV": {"straining_the_slab": 0.68, "straining_the_adsorbate": 2.79, "joining_the_two_in_those_shapes": -5.9}, "rVV10's_term_within_the_whole_eV": -0.46, "bader_charges_e": {"net_on_the_adsorbate's_atoms": -0.05, "at_its_closest_bonds_before_and_after": {"adsorbate B (which had bonds to 3 Cl)": [2.12, 2.06], "surface N (which had bonds to 5 Ti)": [-1.78, -2.09], "adsorbate Cl (which had bonds to 1 B)": [-0.71, -0.68], "surface Ti (which had 5 N among its neighbours)": [1.84, 1.86]}}, "dipole_of_the_free_adsorbate_debye": 0.0, "work_function_clean_and_covered_eV": [2.78, 3.63], "d_band_centre_of_the_clean_site_from_the_fermi_level_eV": {"Ti": 0.83}, "vibrations": {"about": "Harmonic and unscaled. The slab is fixed but for atoms bonded to the adsorbate (unless 6.5 or more times as heavy as their partner), so some modes are partly the slab's. The zero-point change is with all of it fixed. The adsorbed list has only modes with over 12% of their kinetic energy on the adsorbate. Modes against the surface are rough, and those under 100 cm⁻¹ aren't listed.", "free_per_cm": [956, 953, 471, 455, 254, 254], "adsorbed_per_cm": [981, 628, 578, 490, 481, 422, 333, 300, 290, 250, 245, 232, 220, 195, 181, 143], "change_of_zero_point_energy_on_adsorption_eV": 0.02}, "structure": {"about": "In Å, from the slab's nearest atom, with z along the outward normal.", "cell_ang": [[10.77, 0.0, 0.0], [0.0, 10.77, 0.0], [0.0, 0.0, 27.0]], "adsorbate": ["B 0.17 0.04 1.46", "Cl -0.20 -1.65 2.28", "Cl -0.81 1.45 2.27", "Cl 2.00 0.40 2.14"], "nearest_atoms_of_the_slab": ["N 0.00 0.00 0.00", "Ti 2.17 0.42 -0.35", "Ti -0.47 2.17 -0.34", "Ti 0.38 -2.18 -0.34", "Ti -2.19 -0.43 -0.39", "N -2.53 1.65 -0.31", "N -1.71 -2.50 -0.31", "N 2.47 -1.68 -0.29", "N 1.64 2.50 -0.29", "N 4.14 0.83 -0.28", "N -0.87 4.15 -0.24", "N 0.80 -4.16 -0.24", "Ti -0.01 0.00 -2.39"]}}, "as_the_other_functionals_relaxed_it": {"rev-vdW-DF2": {"lattice_longer_by_percent": 0.1, "bond_from_its_Cl_to_Ti_ang": 2.5}, "vdW-DF2": {"lattice_longer_by_percent": 2.5, "binding": "Its B is bonded to 1 N of the surface; 3 of its Cl are each bonded to 1 Ti of the surface.", "bond_from_its_B_to_N_ang": 1.45}}, "orbital_levels_from_the_vacuum_eV": {"about": "An empty level within 1.2 eV of the vacuum is left out.", "r²SCAN+rVV10": {"free_adsorbate": {"highest_filled": -8.0, "lowest_empty": -2.4}}}, "runs_below": "They are those on the slab with its adsorbate, and any that ran out of memory. The references' had like inputs, and are left out with their warnings. The first steps were stopped after six on purpose, which the DFT code can call a failure.", "run_times": ["relaxations with a learned potential, and not DFT (108 atoms): 26 s on one shared H100.", "search for poses with the learned potential PET-MAD-S 1.6.0 and D3 (108 atoms): 769 s on 16 vCPUs (AMD EPYC).", "r²SCAN+rVV10 first steps from several poses in the DFT code, 2 runs (108 atoms): 232 to 1,165 s each on 8 vCPUs (AMD EPYC).", "r²SCAN+rVV10 forces at displaced structures, for vibrations, in the DFT code (108 atoms): 4,447 s on 8 vCPUs (AMD EPYC).", "r²SCAN+rVV10 single point (108 atoms): 717 s on 16 vCPUs (Intel Xeon).", "run in the DFT code that needed more memory: 362 s on 8 vCPUs (AMD EPYC).", "rev-vdW-DF2 relaxation (108 atoms): 314 s on 8 vCPUs (Intel Xeon).", "rev-vdW-DF2 single point (108 atoms): 83 s on 16 vCPUs (AMD EPYC).", "vdW-DF2 relaxation (108 atoms): 355 s on 8 vCPUs (AMD EPYC).", "vdW-DF2 single point (108 atoms): 115 s on 16 vCPUs (AMD EPYC)."]}